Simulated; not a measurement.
{"formula": "CrTi3Sn2(PO4)6", "space_group": "R3", "property": "band gap", "method": {"name": "HSE06, without phonons or spin–orbit coupling, but for the values that name the coupling", "program": "dft", "known_error": "In our tests on 44 magnetic insulators of 3d metals, HSE06 missed the measured gap, mostly an edge of absorption, by 0.7 eV on average, and was usually too wide."}, "notes": ["HSE06 can hold up moments and open a false gap in a compound that is really a metal, as many with one d electron or a mixed valence are.", "That is with the moments along c, and is only an estimate, since a magnet's band edges may be other states in the two methods.", "Coordinates of k are in the reciprocal axes of the conventional cell.", "The remaining notes are on the crystal's structure and ground state.", "r²SCAN+U can choose the wrong magnetic order, or give one to a crystal that really has none."], "caution": "The crystal's structure or ground state is in some doubt; see the notes after the results.", "structure": {"cell": {"a": 8.419, "c": 22.997}, "sites": [["Cr", "3a", 0, 0, 0.006], ["Ti", "3a", 0, 0, 0.2047], ["Ti", "3a", 0, 0, 0.5061], ["Ti", "3a", 0, 0, 0.7056], ["Sn", "3a", 0, 0, 0.3692], ["Sn", "3a", 0, 0, 0.8726], ["P", "9b", 0.0003, 0.7096, 0.6035], ["P", "9b", 0.0073, 0.2851, 0.101], ["O", "9b", 0.0249, 0.8243, 0.5479], ["O", "9b", 0.0773, 0.2207, 0.05], ["O", "9b", 0.0603, 0.2181, 0.7571], ["O", "9b", -0.0153, 0.8075, 0.2569], ["O", "9b", 0.1654, 0.7222, 0.3227], ["O", "9b", 0.1455, 0.4777, 0.8249], ["O", "9b", 0.1579, 0.4914, 0.1097], ["O", "9b", 0.1921, 0.7262, 0.6117]], "relaxed_in": "r²SCAN+U (U = 1 eV on Cr and 1.4 eV on Ti)", "starting_structure": "a calculated one from the Materials Project"}, "values": {"band_gap_eV": 1.24, "gap_type": "direct", "valence_top_at": "zone-boundary point k = (0, 0.5, 1)", "conduction_bottom_at": "zone-boundary point k = (0, 0.5, 1)", "least_direct_gap_eV": 1.24, "band_gap_with_spin_orbit_eV": 1.24, "sizes_of_the_largest_moments_within_atomic_spheres_μB": {"Cr": 2.42, "Ti": 0.72}}, "ground_state": {"method": "r²SCAN+U", "program": "dft", "energy_above_hull_meV_per_atom": 7, "band_gap_eV": 0.44, "band_gap_with_spin_orbit_eV": 0.44, "magnetic_order": "ferromagnetic", "kind_of_order_is_decided_in_this_method": false}, "notes_on_the_results": {"notes": ["Both edges belong to the majority spin.", "Spin–orbit coupling doesn't change the gap in r²SCAN+U on this structure, and so is taken not to change HSE06's.", "The remaining notes are on the crystal's structure and ground state.", "The crystal's relaxation moved far from the starting structure.", "Started from a learned potential's guess instead, DFT relaxes the crystal into another form, with space group R3 and 13.20 Å³ per atom, which is 5 meV per atom lower.", "Another structure of this formula, one from the Materials Project in space group R3 too but with its atoms arranged differently, lies 5 meV per atom below the crystal.", "The magnetic order is undecided, since the lowest states are too close to rank with confidence."]}, "run_times": {"this_property": ["HSE06 single point with band energies (36 atoms, 16 k-points, bands at 3 k-points, spin-polarised): 2.8 min on 16 vCPUs (AMD EPYC)."]}}